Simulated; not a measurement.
{"formula": "Y5Te4S", "space_group": "I4/mmm", "property": "Bader charges", "method": {"name": "r²SCAN+rVV10, with Bader's analysis of the density", "program": "our DFT code", "known_error": "In our tests on over 100 crystals, our DFT code's and VASP's mean charges of an element differed by 0.01 e in the median, and by about 0.3 e at most, in perchlorates, where our DFT code's match a calculation with all the electrons."}, "notes": ["Sites are numbered by element in the order of the structure's list, and are given only where an element's atoms differ by 0.05 e or more.", "A Bader charge is not an oxidation state: in a salt it's usually smaller, and in an alloy it also counts how the atoms share the space.", "Our own script averages the atoms' charges, and gives any maximum of the density on a bond between two like atoms of a non-metal or metalloid to those atoms.", "Electrons between the atoms, as in an electride, count as an atom's unless the density has a maximum there.", "The values leave out spin–orbit coupling."], "structure": {"cell": {"a": 4.188, "c": 31.279}, "sites": [["Y", "2a", 0, 0, 0], ["Y", "4e", 0, 0, 0.2123], ["Y", "4e", 0, 0, 0.4164], ["Te", "4e", 0, 0, 0.1015], ["Te", "4e", 0, 0, 0.3111], ["S", "2b", 0, 0, 0.5]], "relaxed_in": "r²SCAN+rVV10", "starting_structure": "a calculated one from the Alexandria database"}, "values": {"mean_charges_e": {"Y": 1.6, "Te": -1.54, "S": -1.82}, "charges_of_unlike_sites_e": {"Y1": 1.62, "Y2": 1.52, "Y3": 1.66, "Te1": -1.51, "Te2": -1.57}, "mean_basin_volumes_Å3": {"Y": 17.3, "Te": 39.3, "S": 30.3}}, "ground_state": {"method": "r²SCAN+rVV10", "program": "our DFT code", "energy_above_hull_meV_per_atom": 66, "magnetic_order": "none"}, "run_times": {"this_property": ["Our DFT code, r²SCAN+rVV10 single point with Bader charges (10 atoms, 324 k-points): 20 s on 4 vCPUs (AMD EPYC)."]}}